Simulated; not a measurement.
{"formula": "TaVO5", "space_group": "Pnma", "property": "dielectric response", "method": {"name": "r²SCAN perturbation theory, at 0 K", "program": "dft", "known_error": "In our tests against measurements, in r²SCAN, electronic permittivities under 5, in transition metals' compounds, were typically 10% off (4 crystals)."}, "notes": ["The indices and the reflectance, at normal incidence, hold well below the gap and above the vibrations, and the polarisability is by Clausius and Mossotti's relation. A single permittivity is a mean over directions, and the single index and the reflectance follow from the mean electronic permittivity. The principal indices are listed lowest first, and the birefringence is their spread.", "Tensors have x along a and y in the plane of a and b, and a Born tensor is that of the atom at its site's listed position, with a row for each direction of the field. An element's sites are numbered in the structure's order.", "The listed frequencies are harmonic, at Γ and transverse, with each degenerate set given once, and a negative one is imaginary. Stability away from Γ wasn't calculated.", "The values leave out spin–orbit coupling.", "The remaining notes are on the crystal's structure and ground state.", "In our tests on thirteen oxides of pentavalent V, the gap in r²SCAN was from 13% narrower than the measured one to 30% wider, and more often wider."], "caution": "Some of these results are doubtful; see the notes after them.", "structure": {"cell": {"a": 11.896, "b": 5.549, "c": 6.975}, "sites": [["Ta", "4c", 0.0586, 0.25, 0.1573], ["V", "4c", 0.3456, 0.25, 0.9701], ["O", "4a", 0, 0, 0], ["O", "4c", 0.2046, 0.25, 0.0276], ["O", "4c", 0.4233, 0.25, 0.1767], ["O", "8d", 0.1238, -0.0006, 0.3417]], "relaxed_in": "r²SCAN", "starting_structure": "a measured one from the Crystallography Open Database"}, "values": {"static_permittivity": null, "electronic_permittivity": 4.38, "ionic_permittivity": null, "refractive_index": 2.09, "principal_refractive_indices": [2.079, 2.087, 2.114], "birefringence": 0.035, "reflectance_below_the_gap": 0.125, "electronic_polarisability_Å3_per_formula_unit": 14.6, "static_permittivity_tensor": null, "electronic_permittivity_tensor": [[4.47, 0, 0], [0, 4.35, 0], [0, 0, 4.32]], "born_charges_e": [{"site": "Ta", "mean": 9.21, "tensor": [[8.99, 0, -0.42], [0, 9.49, 0], [-0.02, 0, 9.16]]}, {"site": "V", "mean": 4.98, "tensor": [[5.41, 0, 0.21], [0, 4.74, 0], [-0.58, 0, 4.8]]}, {"site": "O1", "mean": -3.41, "tensor": [[-2.13, -1.7, -1.29], [-1.6, -4.66, -2.55], [-1.36, -2.71, -3.45]]}, {"site": "O2", "mean": -2.95, "tensor": [[-6.42, 0, 1.98], [0, -0.81, 0], [2.1, 0, -1.63]]}, {"site": "O3", "mean": -2.64, "tensor": [[-3.38, 0, -2.77], [0, -0.83, 0], [-2.6, 0, -3.72]]}, {"site": "O4", "mean": -2.59, "tensor": [[-1.24, 0.98, -0.69], [1.2, -3.96, 2.4], [-0.88, 2.29, -2.58]]}], "infrared_active_frequencies_cm-1": [12, 67, 123, 140, 156, 171, 181, 183, 185, 192, 235, 265, 265, 268, 292, 316, 319, 324, 376, 384, 393, 404, 412, 419, 424, 627, 699, 700, 727, 741, 783, 973, 977, 1063, 1071], "permittivity_that_each_adds": null, "other_optical_frequencies_cm-1": [-21, 48, 59, 80, 91, 93, 95, 125, 126, 132, 149, 161, 166, 196, 211, 220, 220, 232, 235, 244, 266, 266, 295, 310, 319, 334, 353, 354, 359, 368, 375, 380, 382, 390, 396, 431, 626, 722, 764, 778, 782, 793, 798, 966, 1016, 1047], "highest_polar_longitudinal_frequency_cm-1": 1073}, "ground_state": {"method": "r²SCAN", "program": "dft", "energy_above_hull_meV_per_atom": 0, "magnetic_order": "none"}, "notes_on_the_results": {"notes": ["The static permittivity is too unsure to count as a result. A polar vibration, at 12 cm⁻¹, is too near zero to tell whether the crystal would distort, since for such a vibration a real frequency under 31 cm⁻¹ can't be told from an imaginary one. As calculated, the static permittivity would be 25.1 along a, 64.2 along b and 25.9 along c, with a mean of 38.4.", "The lowest optical vibration's kinetic energy is 86% O and 10% V, and the highest one's 90% O.", "By site, the lowest vibration's kinetic energy is 61% O4, 23% O1 and 10% V.", "The structure's symmetry forbids piezoelectricity."]}, "run_times": {"this_property": ["r²SCAN DFPT Γ-point phonons, permittivity and Born charges with their ground state (28 atoms, 36 k-points, 144-point k-mesh for the field's response in a reduced basis): 11 min on 16 vCPUs (AMD EPYC)."]}}